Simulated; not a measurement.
{"material": "amorphous AlYO₃ on Si", "family": "amorphous insulators on silicon, germanium and other cubic channels", "design": {"channel": "Si", "host": "Y", "guest": "Al", "share": 0.5, "nitrogen": 0}, "what": "one periodic stack of amorphous AlYO₃ and Si(001), with two interfaces", "formula": "Al24Y24O88Si88", "method": "A stack is periodic, with two abrupt interfaces on Si(001), and has no native oxide, interlayer, hydrogen or fixed charge. The insulator has just enough extra anions to take the electrons of the faces' cut bonds. The insulator was melted and quenched between the faces by the learned potential PET-MAD, with every mass set to 25 u, under restraints that keep the channel whole, its back bonds free of anions, the anions apart and the film unpolarised. Then r²SCAN relaxed it for up to about eight steps at one k-point, with the channel's inner planes held, and lined up the two sides by the potentials at their atoms. The insulator's edges are medians over 6 cells of the glass alone, which PET-MAD quenched and r²SCAN relaxed. They are from PBE0 with 1/ε∞ of exact exchange, in one snapshot of PET-MAD's zero-point and 300 K vibrations. The channel's edges are HSE06's at r²SCAN's lattice, with the valence edge raised as spin–orbit coupling raises r²SCAN's. The code is our DFT code, but for the channel's lattice and spin–orbit shift and the glass's ε∞, which are VASP's.", "check_against_measurements": {"summary": "This method failed its check, against internal photoemission from one group on 12 channels and photoemission from seven groups on silicon. Between channels, a change in the insulator's conduction edge over the channel's valence edge was 0.68 eV off (root mean square), where 0.5 was allowed and predicting no change gives 0.70. A change of insulator was 0.69 eV off for electrons, against 0.64, and 0.87 for holes, against 0.92. Without silica, both were about twice as far off as predicting no change. Against internal photoemission, the conduction edges of insulators other than silica lay 0.5 eV too low on silicon, on average, and 0.5 eV too high on germanium. Barriers for holes were 0.7 eV too high on average, and Al₂O₃'s and HfO₂'s on silicon 0.9 to 2.3 eV too high. Nine of the alloy channels weren't compared, SiGe among them. The channel's gap, which the barrier for electrons subtracts, is unchecked, as are the density, the permittivity and the bonds.", "properties": {}}, "caveats": ["The potential feels no long-range field, and it sets where the ions near the interface end up, and so the interface's dipole. Melting eight pairs again in r²SCAN moved their mean barriers by up to 0.7 eV, and the standard errors leave that out.", "A stack has a gap if r²SCAN gives it over 0.3 eV at its one k-point. The others are averaged in, and the mean is unsound if they are the majority.", "By our own rule, a cell is partly crystallised if its cations' strongest Bragg peak is over half a perfect crystal's. Glassy ones have 0.15 to 0.4 of it, and some lie between.", "The hybrid's gaps of these glasses can miss those of real films by about 2 eV either way. Silica's is 9.9 eV against a measured 8.9 (Afanas'ev and Stesmans, 2000)."], "against_photoemission": "This very pair wasn't compared. In the check's Al₂O₃ on Si, the insulator's conduction edge over the channel's valence edge is 1.37 eV below the median of 4 series of measurements (whose values span 0.6 eV), and the barrier for holes is 1.87 eV above the median of 6 series of measurements (whose values span 1.0 eV). In the check's Al₂Hf₂O₇ on Si, the insulator's conduction edge over the channel's valence edge is 0.76 eV below one group's measured value, and the barrier for holes is 1.77 eV above one group's measured value. In the check's AlLaO₃ on Si, the insulator's conduction edge over the channel's valence edge is within 0.1 eV of one group's measured value, and the barrier for holes is 0.36 eV above what follows from that group's gap of the insulator. In the check's Y₂O₃ on Si, the insulator's conduction edge over the channel's valence edge is 0.13 eV below the median of 2 series of measurements (whose values span 0.4 eV), and the barrier for holes is 0.14 eV below the median of 2 series of measurements (whose values span 0.8 eV). This design may miss by another amount.", "this_stack": {"electron_barrier_ev": 1.068, "hole_barrier_ev": 4.232, "r2scan_gap_at_one_k_point_ev": 1.248}, "mean_of_all_stacks": {"electron_barrier_ev": 1.687, "hole_barrier_ev": 3.614, "percent_with_a_gap": 100.0}, "partly_crystallised": false, "strongest_bragg_peak_of_the_cations": 0.228, "mean_atom_of_the_channel_faces": {"bonds_to_insulator_anions": 2.0, "bonds_to_insulator_cations": 0.0, "bonds_along_the_face": 0.0, "share_with_under_four_bonds": 0.0}, "largest_force_left_ev_angstrom": 0.048, "quench_ps": 14.1, "structure_from_learned_potential": {"lattice_angstrom": [[10.88, 0.0, 0.0], [0.0, 10.88, 0.0], [0.0, 0.0, 31.782]], "sites_fractional": [["Si", 0.9989, 0.0283, 0.4275], ["Si", 0.2182, 0.2222, 0.4301], ["Si", 0.9873, 0.4753, 0.4264], ["Si", 0.2812, 0.7767, 0.4329], ["Si", 0.5049, 0.9678, 0.4294], ["Si", 0.7675, 0.2714, 0.4284], ["Si", 0.5027, 0.528, 0.4276], ["Si", 0.72, 0.7227, 0.4287], ["Si", 0.1269, 0.3678, 0.3839], ["Si", 0.3769, 0.1167, 0.3915], ["Si", 0.1238, 0.8793, 0.3913], ["Si", 0.3702, 0.6349, 0.3837], ["Si", 0.6174, 0.3781, 0.3886], ["Si", 0.8692, 0.1326, 0.3821], ["Si", 0.6251, 0.8624, 0.3812], ["Si", 0.8735, 0.622, 0.388], ["Si", 0.9991, 0.2514, 0.3403], ["Si", 0.2504, 0.9986, 0.345], ["Si", 0.0016, 0.7504, 0.3458], ["Si", 0.2489, 0.5005, 0.3429], ["Si", 0.497, 0.2466, 0.3456], ["Si", 0.7478, 0.9985, 0.342], ["Si", 0.4968, 0.7475, 0.3394], ["Si", 0.7477, 0.4985, 0.3437], ["Si", 0.125, 0.125, 0.2995], ["Si", 0.375, 0.375, 0.2995], ["Si", 0.125, 0.625, 0.2995], ["Si", 0.375, 0.875, 0.2995], ["Si", 0.625, 0.125, 0.2995], ["Si", 0.875, 0.375, 0.2995], ["Si", 0.625, 0.625, 0.2995], ["Si", 0.875, 0.875, 0.2995], ["Si", 0.0, 0.0, 0.2567], ["Si", 0.25, 0.25, 0.2567], ["Si", 0.0, 0.5, 0.2567], ["Si", 0.25, 0.75, 0.2567], ["Si", 0.5, 0.0, 0.2567], ["Si", 0.75, 0.25, 0.2567], ["Si", 0.5, 0.5, 0.2567], ["Si", 0.75, 0.75, 0.2567], ["Si", 0.125, 0.375, 0.2139], ["Si", 0.375, 0.125, 0.2139], ["Si", 0.125, 0.875, 0.2139], ["Si", 0.375, 0.625, 0.2139], ["Si", 0.625, 0.375, 0.2139], ["Si", 0.875, 0.125, 0.2139], ["Si", 0.625, 0.875, 0.2139], ["Si", 0.875, 0.625, 0.2139], ["Si", 0.0, 0.25, 0.1712], ["Si", 0.25, 0.0, 0.1712], ["Si", 0.0, 0.75, 0.1712], ["Si", 0.25, 0.5, 0.1712], ["Si", 0.5, 0.25, 0.1712], ["Si", 0.75, 0.0, 0.1712], ["Si", 0.5, 0.75, 0.1712], ["Si", 0.75, 0.5, 0.1712], ["Si", 0.125, 0.125, 0.1284], ["Si", 0.375, 0.375, 0.1284], ["Si", 0.125, 0.625, 0.1284], ["Si", 0.375, 0.875, 0.1284], ["Si", 0.625, 0.125, 0.1284], ["Si", 0.875, 0.375, 0.1284], ["Si", 0.625, 0.625, 0.1284], ["Si", 0.875, 0.875, 0.1284], ["Si", 0.997, 0.9987, 0.0839], ["Si", 0.2474, 0.258, 0.0855], ["Si", 0.0031, 0.4992, 0.085], ["Si", 0.2512, 0.7558, 0.0846], ["Si", 0.499, 0.9981, 0.0859], ["Si", 0.7524, 0.2487, 0.083], ["Si", 0.5019, 0.4983, 0.0845], ["Si", 0.7481, 0.7577, 0.0839], ["Si", 0.1306, 0.383, 0.0383], ["Si", 0.3755, 0.1298, 0.0468], ["Si", 0.1321, 0.8855, 0.0402], ["Si", 0.3815, 0.6326, 0.0428], ["Si", 0.6313, 0.3797, 0.0397], ["Si", 0.8706, 0.1161, 0.0377], ["Si", 0.6209, 0.8857, 0.0384], ["Si", 0.8851, 0.6339, 0.0447], ["Si", 0.0179, 0.23, 0.0007], ["Si", 0.2389, 0.0391, 0.9993], ["Si", 0.0258, 0.7391, 0.0004], ["Si", 0.2425, 0.5425, 0.9961], ["Si", 0.5059, 0.2376, 0.0023], ["Si", 0.7095, 0.0289, 0.9895], ["Si", 0.5271, 0.7287, 0.998], ["Si", 0.7492, 0.5309, 0.0005], ["Al", 0.3308, 0.0419, 0.9051], ["Y", 0.4663, 0.6263, 0.6387], ["O", 0.128, 0.6348, 0.9854], ["O", 0.3736, 0.5887, 0.7079], ["O", 0.6676, 0.2055, 0.5631], ["O", 0.1387, 0.1476, 0.9836], ["Al", 0.328, 0.4423, 0.724], ["Al", 0.5938, 0.8916, 0.7694], ["O", 0.3231, 0.3365, 0.6817], ["Al", 0.8406, 0.0514, 0.8363], ["Al", 0.9042, 0.3939, 0.9257], ["O", 0.9455, 0.2784, 0.96], ["Y", 0.7648, 0.7351, 0.6758], ["Al", 0.7567, 0.948, 0.4824], ["O", 0.988, 0.5155, 0.5609], ["O", 0.6372, 0.2528, 0.6901], ["O", 0.4439, 0.0423, 0.6702], ["O", 0.2578, 0.2909, 0.4722], ["O", 0.9046, 0.5818, 0.6939], ["Y", 0.2481, 0.3241, 0.9207], ["O", 0.6106, 0.0395, 0.7479], ["O", 0.5254, 0.4492, 0.614], ["Y", 0.2902, 0.3821, 0.6095], ["Y", 0.5807, 0.2561, 0.6221], ["Al", 0.2217, 0.7291, 0.6198], ["O", 0.4864, 0.3063, 0.5162], ["O", 0.3131, 0.5189, 0.9501], ["O", 0.7543, 0.7893, 0.4723], ["Al", 0.2592, 0.6653, 0.8435], ["O", 0.6081, 0.999, 0.4644], ["Y", 0.5723, 0.3031, 0.9094], ["Y", 0.7947, 0.1198, 0.7226], ["O", 0.9972, 0.778, 0.7815], ["Y", 0.6525, 0.8579, 0.5851], ["Y", 0.9884, 0.1721, 0.6189], ["O", 0.5898, 0.8237, 0.651], ["O", 0.4796, 0.1111, 0.8914], ["O", 0.7171, 0.7356, 0.8915], ["O", 0.2755, 0.5771, 0.6248], ["Al", 0.1651, 0.4066, 0.7989], ["O", 0.7267, 0.784, 0.7735], ["Y", 0.7454, 0.4309, 0.7038], ["O", 0.9819, 0.1314, 0.6897], ["O", 0.0379, 0.5089, 0.4734], ["O", 0.0179, 0.4662, 0.8145], ["O", 0.4185, 0.5025, 0.4683], ["Al", 0.3786, 0.9057, 0.8265], ["Al", 0.6932, 0.6288, 0.7953], ["O", 0.2625, 0.5264, 0.8132], ["O", 0.4228, 0.3674, 0.7608], ["Y", 0.8073, 0.3573, 0.8204], ["O", 0.1964, 0.1277, 0.8892], ["Al", 0.7233, 0.5641, 0.8935], ["O", 0.1482, 0.0159, 0.8096], ["Y", 0.9931, 0.5848, 0.755], ["O", 0.3162, 0.0045, 0.9579], ["Al", 0.4622, 0.8855, 0.6786], ["O", 0.679, 0.5304, 0.8388], ["O", 0.812, 0.0654, 0.617], ["Y", 0.4667, 0.181, 0.7246], ["O", 0.7965, 0.4299, 0.6338], ["O", 0.5959, 0.2755, 0.8327], ["O", 0.1433, 0.0449, 0.6266], ["O", 0.7321, 0.4264, 0.5268], ["O", 0.2669, 0.1479, 0.7386], ["Y", 0.981, 0.534, 0.6294], ["O", 0.2661, 0.7978, 0.8079], ["O", 0.4805, 0.7409, 0.9483], ["O", 0.6169, 0.1508, 0.9799], ["O", 0.7783, 0.3623, 0.8915], ["Al", 0.5445, 0.1221, 0.8395], ["O", 0.5757, 0.5103, 0.9148], ["O", 0.546, 0.6855, 0.5701], ["O", 0.4019, 0.0711, 0.8091], ["Al", 0.2546, 0.1317, 0.7926], ["O", 0.7179, 0.9604, 0.9447], ["Y", 0.4047, 0.7779, 0.5275], ["O", 0.6179, 0.6021, 0.6951], ["O", 0.8698, 0.8829, 0.7078], ["O", 0.9028, 0.9919, 0.4638], ["Al", 0.8691, 0.8629, 0.7631], ["O", 0.4659, 0.9282, 0.5649], ["Al", 0.1385, 0.8707, 0.7817], ["Y", 0.1451, 0.5967, 0.5248], ["Al", 0.3601, 0.3829, 0.5002], ["Al", 0.7938, 0.1064, 0.5635], ["O", 0.1606, 0.4321, 0.7419], ["Al", 0.0687, 0.0963, 0.8539], ["Y", 0.1397, 0.2558, 0.7021], ["O", 0.394, 0.2122, 0.6038], ["O", 0.9314, 0.1876, 0.8402], ["Y", 0.5876, 0.8827, 0.8976], ["O", 0.5305, 0.8663, 0.8187], ["O", 0.2442, 0.718, 0.4781], ["O", 0.8222, 0.2961, 0.7508], ["O", 0.3913, 0.3603, 0.8797], ["O", 0.3956, 0.636, 0.8703], ["O", 0.2391, 0.7518, 0.5647], ["O", 0.7303, 0.228, 0.4757], ["Al", 0.0324, 0.5344, 0.8666], ["O", 0.0606, 0.4166, 0.903], ["O", 0.6845, 0.038, 0.8496], ["Y", 0.9196, 0.3724, 0.5163], ["O", 0.6412, 0.6325, 0.9929], ["O", 0.2691, 0.4506, 0.541], ["O", 0.1061, 0.1261, 0.4432], ["O", 0.1127, 0.6728, 0.8668], ["O", 0.3646, 0.9039, 0.8802], ["O", 0.9568, 0.9671, 0.8644], ["Y", 0.9202, 0.7851, 0.8962], ["Y", 0.4667, 0.4584, 0.8249], ["O", 0.0728, 0.7396, 0.6399], ["O", 0.427, 0.2851, 0.9616], ["Y", 0.0578, 0.92, 0.6761], ["O", 0.7568, 0.9699, 0.5371], ["O", 0.091, 0.3482, 0.6372], ["O", 0.6134, 0.6225, 0.4417], ["O", 0.8116, 0.5057, 0.9542], ["O", 0.1835, 0.258, 0.8145], ["O", 0.7842, 0.6998, 0.61], ["O", 0.853, 0.0105, 0.782], ["O", 0.9246, 0.2012, 0.5532], ["O", 0.5395, 0.6117, 0.7807], ["O", 0.804, 0.5398, 0.7688], ["Y", 0.6947, 0.5339, 0.5818], ["Al", 0.5004, 0.654, 0.7312], ["O", 0.3413, 0.8178, 0.6463], ["Y", 0.3394, 0.0262, 0.6093], ["O", 0.3993, 0.8684, 0.451], ["Al", 0.6391, 0.2915, 0.5168], ["O", 0.8829, 0.3689, 0.4416], ["O", 0.8879, 0.5824, 0.8812], ["Al", 0.4388, 0.5976, 0.9216], ["O", 0.1607, 0.8891, 0.7289], ["O", 0.4955, 0.8192, 0.7293], ["O", 0.9652, 0.7957, 0.9589]]}, "structure_after_r2scan": {"lattice_angstrom": [[10.88, 0.0, 0.0], [0.0, 10.88, 0.0], [0.0, 0.0, 31.782]], "sites_fractional": [["Si", 0.0007, 0.0299, 0.4284], ["Si", 0.2197, 0.222, 0.4297], ["Si", 0.9858, 0.4707, 0.4258], ["Si", 0.2796, 0.7737, 0.4327], ["Si", 0.5043, 0.9632, 0.4301], ["Si", 0.7673, 0.2668, 0.4275], ["Si", 0.5054, 0.5301, 0.4289], ["Si", 0.7234, 0.7226, 0.4283], ["Si", 0.1274, 0.3664, 0.3837], ["Si", 0.3777, 0.1142, 0.3924], ["Si", 0.1239, 0.8792, 0.3923], ["Si", 0.3707, 0.6326, 0.3844], ["Si", 0.6165, 0.3769, 0.3896], ["Si", 0.8703, 0.1296, 0.382], ["Si", 0.626, 0.862, 0.3815], ["Si", 0.8749, 0.6207, 0.3881], ["Si", 0.9986, 0.2507, 0.3401], ["Si", 0.2506, 0.998, 0.3452], ["Si", 0.002, 0.7505, 0.3457], ["Si", 0.2491, 0.4999, 0.3427], ["Si", 0.4963, 0.2457, 0.3458], ["Si", 0.7478, 0.9976, 0.3417], ["Si", 0.4967, 0.7468, 0.3396], ["Si", 0.747, 0.4976, 0.344], ["Si", 0.125, 0.125, 0.2995], ["Si", 0.375, 0.375, 0.2995], ["Si", 0.125, 0.625, 0.2995], ["Si", 0.375, 0.875, 0.2995], ["Si", 0.625, 0.125, 0.2995], ["Si", 0.875, 0.375, 0.2995], ["Si", 0.625, 0.625, 0.2995], ["Si", 0.875, 0.875, 0.2995], ["Si", 0.0, 0.0, 0.2567], ["Si", 0.25, 0.25, 0.2567], ["Si", 0.0, 0.5, 0.2567], ["Si", 0.25, 0.75, 0.2567], ["Si", 0.5, 0.0, 0.2567], ["Si", 0.75, 0.25, 0.2567], ["Si", 0.5, 0.5, 0.2567], ["Si", 0.75, 0.75, 0.2567], ["Si", 0.125, 0.375, 0.2139], ["Si", 0.375, 0.125, 0.2139], ["Si", 0.125, 0.875, 0.2139], ["Si", 0.375, 0.625, 0.2139], ["Si", 0.625, 0.375, 0.2139], ["Si", 0.875, 0.125, 0.2139], ["Si", 0.625, 0.875, 0.2139], ["Si", 0.875, 0.625, 0.2139], ["Si", 0.0, 0.25, 0.1712], ["Si", 0.25, 0.0, 0.1712], ["Si", 0.0, 0.75, 0.1712], ["Si", 0.25, 0.5, 0.1712], ["Si", 0.5, 0.25, 0.1712], ["Si", 0.75, 0.0, 0.1712], ["Si", 0.5, 0.75, 0.1712], ["Si", 0.75, 0.5, 0.1712], ["Si", 0.125, 0.125, 0.1284], ["Si", 0.375, 0.375, 0.1284], ["Si", 0.125, 0.625, 0.1284], ["Si", 0.375, 0.875, 0.1284], ["Si", 0.625, 0.125, 0.1284], ["Si", 0.875, 0.375, 0.1284], ["Si", 0.625, 0.625, 0.1284], ["Si", 0.875, 0.875, 0.1284], ["Si", 0.9974, 0.9972, 0.0842], ["Si", 0.2476, 0.2567, 0.0859], ["Si", 0.0036, 0.4987, 0.085], ["Si", 0.2511, 0.755, 0.0847], ["Si", 0.4991, 0.997, 0.0864], ["Si", 0.7524, 0.2475, 0.0833], ["Si", 0.5028, 0.4974, 0.0849], ["Si", 0.7489, 0.7553, 0.0839], ["Si", 0.1303, 0.3801, 0.0388], ["Si", 0.3737, 0.1265, 0.0474], ["Si", 0.1303, 0.8829, 0.0399], ["Si", 0.3799, 0.6286, 0.0433], ["Si", 0.6308, 0.3776, 0.0398], ["Si", 0.8692, 0.1127, 0.0385], ["Si", 0.6184, 0.8811, 0.0391], ["Si", 0.8845, 0.6309, 0.0441], ["Si", 0.0172, 0.2274, 0.0024], ["Si", 0.2375, 0.0367, 0.9998], ["Si", 0.0257, 0.7346, 0.0001], ["Si", 0.2415, 0.5367, 0.9972], ["Si", 0.5054, 0.234, 0.0039], ["Si", 0.7072, 0.024, 0.9916], ["Si", 0.5253, 0.7227, 0.9986], ["Si", 0.7484, 0.527, 0.0002], ["Al", 0.3302, 0.0296, 0.9049], ["Y", 0.4708, 0.6066, 0.6373], ["O", 0.1293, 0.6309, 0.986], ["O", 0.3809, 0.5681, 0.7059], ["O", 0.6656, 0.1915, 0.563], ["O", 0.1379, 0.1459, 0.9839], ["Al", 0.3342, 0.423, 0.7223], ["Al", 0.5939, 0.8739, 0.7677], ["O", 0.3333, 0.3136, 0.6807], ["Al", 0.8383, 0.0361, 0.8359], ["Al", 0.9015, 0.3853, 0.926], ["O", 0.9409, 0.2758, 0.9625], ["Y", 0.7695, 0.718, 0.6743], ["Al", 0.7584, 0.9457, 0.4822], ["O", 0.993, 0.496, 0.5613], ["O", 0.6401, 0.235, 0.689], ["O", 0.456, 0.0295, 0.665], ["O", 0.2643, 0.2941, 0.4708], ["O", 0.9065, 0.5649, 0.6943], ["Y", 0.2473, 0.3127, 0.9225], ["O", 0.6108, 0.0216, 0.7462], ["O", 0.528, 0.4233, 0.6161], ["Y", 0.294, 0.3654, 0.6073], ["Y", 0.5718, 0.2228, 0.6224], ["Al", 0.2258, 0.7122, 0.62], ["O", 0.4902, 0.3052, 0.5168], ["O", 0.3111, 0.5097, 0.9511], ["O", 0.7619, 0.7871, 0.4722], ["Al", 0.2591, 0.6496, 0.8428], ["O", 0.6069, 0.9928, 0.4659], ["Y", 0.5702, 0.2929, 0.9106], ["Y", 0.795, 0.1044, 0.7217], ["O", 0.9965, 0.7628, 0.7822], ["Y", 0.6551, 0.8308, 0.5814], ["Y", 0.9877, 0.1623, 0.6196], ["O", 0.5962, 0.806, 0.6477], ["O", 0.4779, 0.1025, 0.8924], ["O", 0.721, 0.7237, 0.8923], ["O", 0.2797, 0.5603, 0.6253], ["Al", 0.17, 0.3913, 0.7971], ["O", 0.728, 0.7673, 0.7724], ["Y", 0.7466, 0.4126, 0.703], ["O", 0.9835, 0.119, 0.6899], ["O", 0.0354, 0.5012, 0.4735], ["O", 0.0225, 0.4482, 0.8136], ["O", 0.4266, 0.5109, 0.472], ["Al", 0.3828, 0.8877, 0.8272], ["Al", 0.6928, 0.6137, 0.7955], ["O", 0.2648, 0.5132, 0.8116], ["O", 0.4271, 0.3491, 0.7601], ["Y", 0.8047, 0.3431, 0.8213], ["O", 0.1944, 0.1121, 0.8886], ["Al", 0.7219, 0.5522, 0.8943], ["O", 0.1461, 0.0023, 0.8093], ["Y", 0.9922, 0.5689, 0.7555], ["O", 0.3129, 0.9997, 0.9582], ["Al", 0.471, 0.872, 0.6752], ["O", 0.6745, 0.5179, 0.8397], ["O", 0.81, 0.0585, 0.6187], ["Y", 0.4701, 0.1656, 0.7238], ["O", 0.8086, 0.4093, 0.6347], ["O", 0.5948, 0.2633, 0.8334], ["O", 0.1445, 0.033, 0.6273], ["O", 0.7393, 0.409, 0.5275], ["O", 0.274, 0.125, 0.7383], ["Y", 0.9869, 0.5164, 0.6296], ["O", 0.2652, 0.7849, 0.8089], ["O", 0.4786, 0.7313, 0.9486], ["O", 0.6165, 0.147, 0.9819], ["O", 0.7755, 0.3481, 0.8926], ["Al", 0.5431, 0.1102, 0.8408], ["O", 0.5738, 0.5003, 0.9161], ["O", 0.5495, 0.6581, 0.5698], ["O", 0.4034, 0.0538, 0.8106], ["Al", 0.2574, 0.1141, 0.7925], ["O", 0.7118, 0.9554, 0.9465], ["Y", 0.4068, 0.75, 0.5254], ["O", 0.6235, 0.585, 0.6935], ["O", 0.8718, 0.8669, 0.7072], ["O", 0.9049, 0.995, 0.4654], ["Al", 0.8696, 0.8479, 0.7626], ["O", 0.4686, 0.9009, 0.5632], ["Al", 0.1376, 0.8563, 0.7823], ["Y", 0.1417, 0.5883, 0.524], ["Al", 0.3658, 0.3836, 0.4998], ["Al", 0.7932, 0.0942, 0.5647], ["O", 0.1669, 0.4126, 0.7401], ["Al", 0.0667, 0.0801, 0.8538], ["Y", 0.1497, 0.234, 0.7007], ["O", 0.3864, 0.19, 0.6002], ["O", 0.93, 0.1723, 0.84], ["Y", 0.5908, 0.8709, 0.8999], ["O", 0.5309, 0.8446, 0.8164], ["O", 0.2416, 0.7129, 0.4782], ["O", 0.8152, 0.2792, 0.7518], ["O", 0.3889, 0.3508, 0.8807], ["O", 0.3935, 0.6224, 0.8706], ["O", 0.2432, 0.7355, 0.565], ["O", 0.7316, 0.2186, 0.4748], ["Al", 0.0328, 0.5164, 0.8654], ["O", 0.0587, 0.4027, 0.9034], ["O", 0.682, 0.0245, 0.8498], ["Y", 0.9246, 0.3566, 0.5149], ["O", 0.6422, 0.6303, 0.993], ["O", 0.2724, 0.4457, 0.541], ["O", 0.106, 0.1295, 0.4453], ["O", 0.1126, 0.6552, 0.866], ["O", 0.3712, 0.8917, 0.881], ["O", 0.9549, 0.9513, 0.8638], ["Y", 0.925, 0.7676, 0.8947], ["Y", 0.4667, 0.4432, 0.8248], ["O", 0.0772, 0.7236, 0.6402], ["O", 0.4267, 0.2788, 0.9627], ["Y", 0.0596, 0.9055, 0.6757], ["O", 0.7583, 0.9582, 0.5379], ["O", 0.0982, 0.3326, 0.6373], ["O", 0.616, 0.6248, 0.4427], ["O", 0.8084, 0.5018, 0.9531], ["O", 0.191, 0.244, 0.8127], ["O", 0.7877, 0.6757, 0.6094], ["O", 0.8513, 0.9951, 0.7816], ["O", 0.9241, 0.1881, 0.5542], ["O", 0.5419, 0.5923, 0.7789], ["O", 0.8057, 0.5232, 0.7707], ["Y", 0.6985, 0.5057, 0.5833], ["Al", 0.5053, 0.6365, 0.7295], ["O", 0.3452, 0.8041, 0.6454], ["Y", 0.337, 0.0028, 0.6054], ["O", 0.3994, 0.8626, 0.4513], ["Al", 0.6415, 0.2786, 0.5164], ["O", 0.882, 0.3639, 0.4414], ["O", 0.8868, 0.5638, 0.8787], ["Al", 0.4363, 0.5869, 0.9221], ["O", 0.1578, 0.8737, 0.7294], ["O", 0.5015, 0.8018, 0.7259], ["O", 0.9663, 0.7866, 0.9574]]}, "definitions": "The barrier for holes is the channel's valence edge less the insulator's, and that for electrons is the insulator's conduction edge less the channel's. By our own rule, the glass's valence edge passes over one filled level for every 20 anions, which in oxides usually puts it 0.2 to 0.7 eV under the highest, and with nitrogen can put it further. Its conduction edge passes over up to as many empty levels that are spread over fewer than ten atoms.", "run_times": ["r²SCAN and HSE06 on the channel's crystal in our DFT code (8 atoms): 26 s on 16 vCPUs (Intel Xeon).", "melt, quench and vibrations of the glass with PET-MAD, 6 runs (110 atoms): 1,494 to 2,301 s each on 4 vCPUs (AMD EPYC).", "r²SCAN relaxation of the glass in our DFT code, 6 runs (110 atoms): 90 to 662 s each on 16 vCPUs (AMD EPYC, Intel Xeon).", "levels of the glass in our DFT code, once with HSE06 and twice with dielectric-dependent PBE0, 6 runs (110 atoms): 173 to 328 s each on 16 vCPUs (AMD EPYC, Intel Xeon).", "melt and quench of the insulator on the channel with PET-MAD, 10 runs (224 atoms): 811 to 1,149 s each on 16 vCPUs (AMD EPYC, Intel Xeon).", "r²SCAN relaxation of the stack in our DFT code, 10 runs (224 atoms): 106 to 423 s each on 16 vCPUs (AMD EPYC, Intel Xeon)."]}